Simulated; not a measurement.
{"material": "amorphous Zn₅₃Sn₂₆Ga₂₁ oxide", "family": "amorphous oxide semiconductors", "design": {"base": "Zn", "second": "Ga", "second_percent": 21, "third": "Sn", "third_percent": 26, "fourth": null, "fourth_percent": 0}, "nominal_atomic_percent": {"Ga": 8.88, "O": 57.72, "Sn": 10.99, "Zn": 22.41}, "method": "One cell of this glass, which learned potentials quenched from the melt and DFT then relaxed. One cell's values scatter about the glass's. Springs kept the hot anions from pairing. So fast a quench leaves more disorder than a real glass has, and the composition may really crystallise or unmix. VASP then calculated the cells in r²SCAN+rVV10 at one k-point, without spin. A cell counts as relaxed if no force is over 0.15 eV/Å. A learned potential proposes how the ions follow a strain or a field, and directions in which it slides are pinned. That can leave one cell's modulus a fifth too high. The moduli are Voigt's averages, an upper bound. Neighbours are counted within 1.32 times the cation's usual distance to its three nearest anions, and their means are over the cations. The mean bond length averages each kind of bond's median. The formation energy is from the elements' crystals and molecules, whose runs had their own cutoff and k-meshes, with no correction. The electrons' responses are plain r²SCAN's. ε∞ is from our DFT code, by perturbation theory on a 3×3×3 mesh, with the cells as VASP had relaxed them. The ions' part of κ is VASP's, with Born charges from a finite field at one k-point. The spectrum is VASP's, of independent electrons on a 3×3×3 mesh, with the empty bands raised by HSE06's shift. Tauc's line is fitted where α is 30,000 to 200,000 per cm, and no gap is given where it ends well below the cells' lowest transitions. The index is at 633 nm, from our DFT code's ε∞, with that spectrum's dispersion.", "check_against_measurements": {"summary": "Against measurements on dense films and bulk glasses of oxides and oxynitrides, this method's mean error, and its root-mean-square error in a change, were: density 1% low and 5% (45 cases); Young's modulus 18% low and 21% (29 cases); index 1% high and 3% (34 cases); dielectric constant κ 3% low and 37% (76 cases); Tauc gap 13% low and 23% (31 cases, and 1 with no value). Over amorphous materials of all sorts, they were 1% high and 2% for 50 bond lengths, and 1% high and 13% for 53 coordination numbers. No formation energy or thermal conductivity was compared. Those cases had ε∞ from VASP's finite field at one k-point, so the index and κ with our DFT code's ε∞ haven't been compared with measurements.", "properties": {"density": {"bar": "met", "least_change_taken_as_resolved": "12%"}, "Young's modulus": {"bar": "missed, with an error in a change of 21% (23% among films), against a bar of 11% and 64% for predicting no change", "least_change_taken_as_resolved": "26%"}, "refractive index": {"bar": "missed, with an error in a change of 4.1% among films, against a bar of 3.5% and 19% for predicting no change", "least_change_taken_as_resolved": "7%"}, "dielectric constant κ": {"bar": "missed, with an error in a change of 37% (45% among films), against a bar of 15% and 90% for predicting no change", "least_change_taken_as_resolved": "57%"}, "mean bond length": {"bar": "missed, with an error in a change of 2.7% among films, against a bar of 2% and 22% for predicting no change", "least_change_taken_as_resolved": "4%"}, "mean coordination number": {"bar": "missed, with an error in a change of 13% (15% among films), against a bar of 10% and 69% for predicting no change", "least_change_taken_as_resolved": "17%"}}}, "atoms_in_the_cell": {"Ga": 10, "O": 60, "Sn": 11, "Zn": 23}, "density_g_per_cm3": 5.941, "youngs_modulus_gpa": 103.039, "mean_coordination": 4.818, "mean_bond_length_angstrom": 2.001, "formation_energy_ev_per_atom": -1.718, "static_dielectric_constant": 15.556, "refractive_index": 2.094, "bulk_modulus_gpa": 90.303, "shear_modulus_gpa": 39.333, "electronic_dielectric_constant": 4.169, "hse06_gap_between_levels_at_gamma_ev": 2.497, "failures": [], "structure_from_the_learned_potential": {"cubic_cell_side_angstrom": 10.857, "positions_angstrom": {"Ga": [[8.649, 9.261, 7.159], [1.945, 7.983, 4.178], [7.542, 4.286, 8.85], [4.814, 2.647, 2.359], [0.816, 6.12, 6.756], [3.967, 7.737, 1.804], [6.677, 0.916, 0.305], [3.145, 6.846, 9.877], [6.321, 7.939, 5.352], [5.447, 9.733, 7.094]], "O": [[9.31, 0.597, 3.946], [1.451, 1.418, 3.811], [1.933, 7.33, 5.927], [2.642, 6.456, 0.86], [1.578, 9.038, 0.137], [5.441, 0.647, 7.86], [2.506, 4.236, 3.932], [4.245, 8.207, 10.524], [0.282, 5.417, 2.17], [10.365, 6.22, 5.318], [5.726, 8.332, 2.138], [4.659, 4.937, 6.339], [8.948, 2.856, 1.017], [0.403, 8.057, 3.156], [9.07, 4.837, 10.158], [7.593, 7.73, 10.826], [7.466, 6.07, 8.208], [6.458, 4.841, 10.306], [10.238, 5.732, 7.948], [8.68, 3.134, 7.856], [4.684, 0.99, 3.121], [5.412, 3.713, 3.785], [3.613, 2.468, 6.14], [6.333, 9.82, 5.315], [7.868, 1.069, 9.808], [8.467, 8.816, 2.881], [10.418, 0.451, 1.085], [9.521, 8.344, 8.517], [8.488, 3.637, 3.569], [6.7, 5.46, 1.93], [10.578, 3.351, 5.115], [5.863, 6.6, 4.238], [3.895, 3.911, 1.243], [8.623, 6.362, 3.363], [2.712, 0.308, 9.331], [8.857, 0.296, 7.228], [1.151, 3.297, 0.878], [1.379, 1.328, 6.658], [10.467, 7.307, 10.695], [1.808, 7.158, 8.663], [0.761, 9.865, 7.933], [5.389, 10.47, 0.102], [0.131, 2.143, 9.241], [6.947, 9.316, 8.203], [5.156, 7.844, 6.775], [4.123, 5.479, 9.101], [7.073, 1.921, 5.866], [1.983, 9.767, 4.645], [3.423, 9.496, 2.089], [3.211, 6.903, 3.346], [7.361, 0.436, 1.946], [1.504, 4.372, 6.918], [3.647, 10.126, 6.823], [6.092, 3.131, 8.465], [5.847, 2.516, 0.724], [8.105, 7.786, 5.92], [3.341, 2.873, 9.044], [10.053, 9.382, 5.622], [7.495, 4.708, 5.804], [2.686, 1.092, 1.002]], "Sn": [[3.376, 1.081, 7.616], [1.653, 2.876, 5.315], [0.547, 8.569, 9.369], [7.285, 1.482, 7.896], [4.832, 3.739, 10.132], [7.03, 4.979, 3.881], [9.609, 7.892, 4.361], [8.89, 6.75, 9.566], [7.426, 7.338, 1.934], [3.267, 10.216, 0.164], [2.177, 4.693, 1.977]], "Zn": [[4.043, 5.59, 4.616], [1.91, 2.034, 10.235], [10.54, 3.813, 8.313], [10.299, 4.265, 0.747], [9.202, 10.372, 2.142], [3.308, 4.299, 7.574], [8.727, 5.956, 6.575], [10.765, 0.753, 7.799], [10.195, 4.812, 3.828], [7.494, 4.07, 0.864], [0.237, 0.026, 4.776], [0.741, 7.447, 1.373], [5.524, 6.16, 7.605], [0.987, 1.44, 1.904], [8.714, 3.108, 5.652], [5.623, 10.285, 2.385], [2.034, 9.167, 6.65], [5.462, 3.128, 5.75], [3.011, 0.128, 3.532], [6.169, 8.884, 9.965], [8.682, 1.953, 2.706], [7.728, 0.246, 4.967], [9.642, 1.542, 10.548]]}}, "structure_relaxed_by_dft": {"cubic_cell_side_angstrom": 10.768, "positions_angstrom": {"Ga": [[8.505, 9.182, 7.107], [1.997, 7.908, 3.851], [7.482, 4.327, 8.859], [4.629, 2.467, 2.25], [0.905, 6.121, 6.749], [4.238, 7.771, 1.809], [6.535, 0.745, 0.313], [3.053, 6.821, 9.855], [6.207, 7.878, 5.279], [5.381, 9.696, 7.068]], "O": [[9.365, 0.668, 3.858], [1.489, 1.4, 3.794], [2.201, 7.002, 5.535], [1.999, 6.034, 0.415], [2.288, 8.654, 10.303], [5.328, 0.698, 7.794], [2.429, 4.243, 3.944], [4.593, 7.506, 10.767], [0.19, 5.281, 2.249], [10.335, 6.297, 5.364], [5.84, 8.478, 2.422], [4.612, 4.827, 6.273], [8.838, 2.776, 0.998], [0.362, 8.001, 3.029], [8.986, 4.939, 10.27], [7.647, 7.755, 10.763], [7.403, 6.102, 8.202], [6.397, 4.803, 10.317], [10.145, 5.696, 7.954], [8.583, 3.158, 7.85], [4.716, 0.924, 3.286], [5.352, 3.55, 3.656], [3.495, 2.388, 6.09], [6.319, 9.798, 5.183], [7.759, 0.974, 9.734], [8.508, 8.838, 2.838], [10.561, 0.343, 0.91], [9.516, 8.306, 8.343], [8.291, 3.691, 3.488], [6.579, 5.567, 1.928], [10.405, 3.37, 5.127], [5.544, 6.543, 4.258], [3.871, 3.947, 1.233], [8.486, 6.376, 3.432], [2.511, 0.44, 9.395], [8.701, 0.324, 7.147], [1.148, 3.215, 0.951], [1.252, 1.311, 6.537], [10.408, 7.64, 10.591], [1.785, 7.121, 8.231], [0.853, 9.825, 7.692], [5.272, 10.223, 10.647], [0.085, 2.14, 9.145], [6.862, 9.219, 8.147], [5.061, 7.812, 6.729], [4.048, 5.461, 8.981], [6.989, 1.922, 5.826], [2.026, 9.588, 4.616], [3.192, 9.314, 2.055], [3.104, 6.678, 2.878], [7.361, 0.421, 1.934], [1.45, 4.309, 6.891], [3.565, 10.011, 6.9], [6.008, 3.187, 8.42], [5.663, 2.344, 0.639], [7.989, 7.758, 5.849], [3.276, 2.857, 8.976], [9.897, 9.414, 5.562], [7.394, 4.782, 5.757], [2.916, 1.227, 1.213]], "Sn": [[3.222, 1.068, 7.61], [1.587, 2.883, 5.254], [0.662, 8.577, 9.14], [7.152, 1.556, 7.877], [4.759, 3.752, 10.075], [6.775, 4.975, 3.861], [9.55, 7.891, 4.336], [8.922, 6.77, 9.486], [7.437, 7.379, 1.934], [3.291, 10.283, 0.249], [2.183, 4.741, 1.971]], "Zn": [[3.717, 5.702, 4.78], [1.835, 2.169, 10.187], [10.508, 3.764, 8.126], [10.227, 4.142, 0.771], [9.311, 10.35, 2.079], [3.274, 4.257, 7.53], [8.667, 5.96, 6.555], [10.611, 0.74, 7.738], [9.992, 4.816, 3.865], [7.469, 4.118, 0.968], [0.348, 0.061, 4.855], [0.544, 7.068, 1.357], [5.463, 6.08, 7.522], [1.017, 1.455, 1.924], [8.544, 3.165, 5.627], [6.043, 10.307, 3.15], [2.196, 8.797, 6.519], [5.284, 2.982, 5.562], [3.04, 0.072, 3.52], [6.087, 8.568, 9.862], [8.48, 1.973, 2.729], [7.978, 0.293, 5.128], [9.524, 1.479, 10.444]]}}, "run_times": ["r²SCAN response to a field in our DFT code, 4 runs (97 to 104 atoms): 26 to 36 s each on one H100."]}